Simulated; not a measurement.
{"material": "amorphous La₄₉Si₂₃Zr₁₆Sc₁₂ oxide", "nominal_atomic_percent": {"La": 18.18, "O": 62.89, "Sc": 4.45, "Si": 8.53, "Zr": 5.94}, "how_its_cells_were_made": "The learned potential PET-MAD-S 1.6 cooled 6 melts of about 100 atoms (starting temperature 3500 to 4400 K) at 77 to 98 K/ps, with its pressure corrected to DFT's, to 45% of their starting temperature, and then to 300 K in a few ps. VASP, in r²SCAN+rVV10 without spin, then relaxed each glass's atoms and volume at 0 K. Springs kept the hot anions from pairing. So fast a quench leaves more disorder than a real glass has, and the composition may really crystallise or unmix.", "cells": 6, "density": {"method": "The volume that VASP's r²SCAN+rVV10 gave after the learned potential's quench.", "known_error": "It was 4% from the measured density (root mean square) in 45 oxide glasses and dense films.", "g_per_cm3": 5.19}, "thermal_conductivity": {"method": "Calculated by the harmonic theory of Allen and Feldman, in r²SCAN+rVV10 without spin, by our plane-wave PAW DFT code. That relaxed each cell's atoms again at its volume, to 0.003 eV/Å, and found its force constants by perturbation theory, at 500 eV and Γ. They were interpolated to 4×4×4 wavevectors, with the long-ranged forces of the Born charges. A mode's diffusivity sums its couplings to the others by the heat flux, and we gave that sum's delta function a Gaussian's standard deviation of 0.98 to 1 meV, which is four spacings of the lower half of the modes. The modes have Bose–Einstein statistics, and the structure is frozen at every temperature. Anharmonicity, the long free paths of sound waves, any electrons' heat and a film's interfaces are left out.", "known_error": "It usually reads low, and it failed its check on films. For about 55 bulk oxide glasses at room temperature, it gave a median 0.8 of the measured value, and 0.65 to 1.1 for eight in ten. About a quarter of those were measured as diffusivities, which we multiplied by our own heat capacities. For 19 oxide and nitride films the median was 0.8 too, but that range was 0.5 to 1.6, and it predicted the changes between one laboratory's films no better than assuming none. In–Zn and In–Ga–Zn oxides read 0.45 to 0.75, and no oxide of Hf or Zr could be checked. Other temperatures are nearly unchecked, and the cold values can be much lower still, as Si₃N₄'s was at 100 K.", "numerical_tests": "In tests on three to fourteen oxide cells each, other k-points, a higher cutoff or HSE06 moved the value at 300 K by under 2%. Twice the atoms moved Al₂O₃'s by 2%, and SiO₂'s by −1 ± 8%. VASP's force constants, with our own sum, agreed within 3% in two cells.", "cautions": ["Some of these results are doubtful; see the notes after them."], "at_300_k_w_per_m_k": 0.72, "its_standard_error_over_the_cells": 0.007, "by_cell_at_300_k_w_per_m_k": {"1": 0.724, "2": 0.696, "3": 0.742, "4": 0.704, "5": 0.73, "6": 0.726}, "thermal_diffusivity_at_300_k_mm2_per_s": 0.331, "by_temperature_w_per_m_k": {"100 K": 0.39, "150 K": 0.524, "200 K": 0.615, "250 K": 0.677, "300 K": 0.72, "400 K": 0.773, "500 K": 0.803, "600 K": 0.821}, "notes_on_the_results": {"cautions": ["In cell 3, the Bragg reflections are near or over our limit for a glass, so there may be some crystalline order.", "In cell 2, some interpolated modes away from Γ are imaginary, and are left out."]}}, "minimum_thermal_conductivity": {"method": "Cahill and Pohl's formula, for comparison, with the speeds of sound from Voigt's averages of VASP's r²SCAN+rVV10 elastic constants. For those a learned potential proposed how the ions follow a strain.", "known_error": "For about 75 oxides and nitrides, the value at 300 K was a median 1.0 times the measured one, and 0.7 to 1.6 for eight in ten. Such cells' Young's moduli average about a fifth under the measured ones, so the speeds are probably a tenth low.", "longitudinal_and_transverse_speeds_km_per_s": [5.18, 2.62], "at_300_k_w_per_m_k": 0.88, "at_high_temperature_w_per_m_k": 0.98}, "thermodynamics": {"method": "Our harmonic sums over the same r²SCAN+rVV10 modes of our DFT code, at constant volume.", "known_error": "They weren't checked against measurements. They leave out anharmonicity, expansion, the glass transition and the configurational entropy.", "heat_capacity_j_per_g_k": {"100 K": 0.189, "150 K": 0.275, "200 K": 0.339, "250 K": 0.385, "300 K": 0.419, "400 K": 0.464, "500 K": 0.491, "600 K": 0.507}, "vibrational_entropy_at_300_k_j_per_k_and_mole_of_atoms": 21.2, "zero_point_energy_mev_per_atom": 68.2}, "vibrations": {"method": "Our sums over the same harmonic r²SCAN+rVV10 modes and Allen–Feldman diffusivities of our DFT code, with the cells pooled. A participation ratio is 1 where all atoms share a mode's energy equally.", "known_error": "They weren't checked against measurements. In four cells of various glasses, VASP's wavenumbers agreed within about 5 cm⁻¹ (root mean square). So small a cell describes the lowest band poorly, and overstates a localised mode's participation ratio.", "columns": ["per cent of the modes", "their mean diffusivity in mm²/s", "per cent of the conductivity at 300 K", "their mean participation ratio at Γ", "per cent of the infrared intensity at Γ, by the Born charges of every cell"], "by_wavenumber_per_cm": {"0 to 100": [10.9, 0.555, 23.8, 0.21, 1.6], "100 to 200": [20.1, 0.364, 28.0, 0.36, 10.7], "200 to 300": [18.0, 0.277, 17.6, 0.41, 17.3], "300 to 400": [14.1, 0.278, 12.5, 0.34, 18.5], "400 to 500": [11.7, 0.296, 9.5, 0.33, 15.6], "500 to 600": [9.7, 0.281, 6.3, 0.33, 9.0], "600 to 700": [3.6, 0.182, 1.3, 0.12, 3.7], "700 to 800": [1.3, 0.043, 0.1, 0.04, 1.4], "800 to 900": [4.8, 0.054, 0.3, 0.07, 7.9], "900 to 1000": [4.8, 0.146, 0.6, 0.09, 11.8], "1000 to 1100": [1.2, 0.092, 0.1, 0.04, 2.5]}}, "dielectric_response": {"method": "Perturbation theory in r²SCAN+rVV10 by our DFT code, on a shifted 2×2×2 mesh, with the ions' part from the harmonic modes at Γ. One soft mode can dominate that part in a cell, so these are medians over every cell.", "known_error": "These weren't themselves checked against measurements. In 356 oxide cells both constants were a median 2% above those of a method in VASP, whose static constant erred by about 25% against measured oxides. That one was 1.6 to 1.8 times too high for five of nine films with much La or Zr, and only 0.4 to 0.6 of the four highest measured constants, those of Nb₂O₅, SrTa₂O₆, LaLuO₃ and a bismuth borate.", "electronic_dielectric_constant": 3.84, "static_dielectric_constant": 19.2, "mean_born_charges_e": {"La": 4.12, "O": -2.34, "Sc": 3.57, "Si": 3.24, "Zr": 4.75}}, "run_times": ["r²SCAN+rVV10 relaxation, perturbation theory with a field and Allen–Feldman sums in our DFT code, 6 runs (97 to 102 atoms): 579 to 643 s each on 16 vCPUs (AMD EPYC)."]}